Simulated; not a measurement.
{"formula": "LiSbTeO6", "space_group": "P-31c", "property": "electric field gradients and quadrupole couplings", "method": {"name": "r²SCAN", "program": "dft", "known_error": "In our tests on 74 crystals, 83 quadrupole couplings of various elements lay typically 10% from the measured ones, and within 25% four times in five, though small ones can be far off."}, "notes": ["The gradients are for atoms at rest. Vzz is the tensor's principal value of largest size. A coupling is the size of eQVzz/h, for the isotope's tabulated quadrupole moment Q (Stone, IAEA, INDC(NDS)-0833, 2021).", "Spin–orbit coupling is left out, which can move the gradients at and beside Sb and Te. In our tests it moved some heavy elements' by next to nothing, and Bi's in Bi₂Se₃ by over half.", "The remaining notes are on the crystal's structure and ground state.", "The gap in r²SCAN is typically 20 to 30% too narrow, by our tests."], "caution": "Some of these results are doubtful; see the notes after them.", "values": {"sites": {"Li": {"Vzz_1e21_V_per_m2": 0.0}, "Sb": {"Vzz_1e21_V_per_m2": 6.8, "asymmetry": 0.0, "Vzz_axis": "along c", "isotope": "121Sb", "quadrupole_coupling_size_MHz": 89.2, "highest_NQR_line_MHz": 26.8}, "Te": {"Vzz_1e21_V_per_m2": 5.13, "asymmetry": 0.0}, "O": {"Vzz_1e21_V_per_m2": -11.3, "asymmetry": 0.89, "isotope": "17O", "quadrupole_coupling_size_MHz": 6.99, "highest_NQR_line_MHz": 1.88}}}, "structure": {"cell": {"a": 5.179, "c": 9.464}, "sites": [["Li", "2b", 0, 0, 0], ["Sb", "2c", "1/3", "2/3", 0.25], ["Te", "2d", "2/3", "1/3", 0.25], ["O", "12i", 0.0086, 0.3693, 0.637]], "relaxed_in": "r²SCAN", "starting_structure": "a calculated one from the Alexandria database"}, "ground_state": {"method": "r²SCAN", "program": "dft", "energy_above_hull_meV_per_atom": 0, "magnetic_order": "none"}, "notes_on_the_results": {"notes": ["By Löwdin's projections, Sb's p orbital along the axis of Vzz holds 0.57 electrons, and the two across it 0.59 each on average. These counts move charge from anions to cations, so they compare only between sites with like neighbours, and to about 0.03 electron. In our tests an imbalance of under 0.2 electron followed the gradient poorly.", "At Li, Vzz is under 0.005 in size, and is counted as zero.", "Where the asymmetry is near 1, Vzz's sign and axis say little."]}, "run_times": {"this_property": ["r²SCAN single point with electric field gradients (18 atoms, 196 k-points): 9 s on 4 vCPUs (AMD EPYC).", "r²SCAN single point (18 atoms, 196 k-points): 13 s on 4 vCPUs (AMD EPYC).", "Together these used 88 vCPU-seconds."]}}